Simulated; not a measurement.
{"material": "amorphous Sb₄₂Ge₁₈Se₄₀", "family": "selector and phase-change alloys", "design": {"base": "Sb", "second": "Ge", "second_percent": 18, "third": "Se", "third_percent": 40, "fourth": null, "fourth_percent": 0}, "nominal_atomic_percent": {"Ge": 18.0, "Sb": 42.0, "Se": 40.0}, "method": "One cell of this glass, which learned potentials quenched from the melt and DFT then relaxed. One cell's values scatter about the glass's. The melts were cooled under a load, which was chosen to bring six trial glasses near their measured densities. So fast a quench leaves more disorder than a real glass has, and the composition may really crystallise or unmix. VASP then calculated the cells in r²SCAN+rVV10 at one k-point, without spin. A cell counts as relaxed if no force is over 0.15 eV/Å. A learned potential proposes how the ions follow a strain or a field, and directions in which it slides are pinned. That can leave one cell's modulus a fifth too high. The moduli are Voigt's averages, an upper bound. Neighbours are counted within 0.4 Å of the sum of their covalent radii but not across four-membered rings, and their means are over the atoms. The mean bond length averages each kind of bond's median. The formation energy is from the elements' crystals and molecules, whose runs had their own cutoff and k-meshes, with no correction. The electrons' responses are plain r²SCAN's. The spectrum is of independent electrons on a finer mesh, with the empty bands raised by HSE06's shift. Tauc's line is fitted where α is 100,000 to 400,000 per cm. The index is at 1550 nm, from that spectrum alone. The index leaves out the defects' absorption, below the Tauc gap or under 0.25 eV in r²SCAN. A nearly gapless cell's index can be a fifth from the others'.", "check_against_measurements": {"summary": "Against measurements on chalcogenide films and glasses, this method's mean error, and its root-mean-square error in a change, were: density 3% low and 4% (32 cases, and 1 with no value); Young's modulus 14% low and 20% (32 cases); index 7% high and 11% (18 cases); dielectric constant κ 4% high and 24% (8 cases, and 2 with no value); Tauc gap 22% low and 29% (27 cases). Over amorphous materials of all sorts, they were 1% high and 2% for 50 bond lengths, and 1% high and 13% for 53 coordination numbers. Between like materials the Tauc gap did no better than predicting no change. There were too few cases to judge dielectric constant κ. No formation energy or thermal conductivity was compared.", "properties": {"density": {"bar": "met", "least_change_taken_as_resolved": "10%"}, "Young's modulus": {"bar": "missed, with an error in a change of 20%, against a bar of 13% and 44% for predicting no change", "least_change_taken_as_resolved": "22%"}, "refractive index": {"bar": "missed, with an error in a change of 11%, against a bar of 3.5% and 22% for predicting no change", "least_change_taken_as_resolved": "13%"}, "mean bond length": {"bar": "missed, with an error in a change of 2.7% among films, against a bar of 2% and 22% for predicting no change", "least_change_taken_as_resolved": "4%"}, "mean coordination number": {"bar": "missed, with an error in a change of 13% (15% among films), against a bar of 10% and 69% for predicting no change", "least_change_taken_as_resolved": "17%"}}, "failed": {"Tauc gap, between like materials": "an error in a change of 29%, against a bar of 9% and 24% for predicting no change"}}, "atoms_in_the_cell": {"Ge": 18, "Sb": 42, "Se": 40}, "density_g_per_cm3": 5.264, "youngs_modulus_gpa": 26.113, "mean_coordination": 2.82, "mean_bond_length_angstrom": 2.634, "formation_energy_ev_per_atom": -0.074, "refractive_index": 3.906, "tauc_gap_ev": 0.851, "bulk_modulus_gpa": 19.495, "shear_modulus_gpa": 10.227, "hse06_gap_between_levels_at_gamma_ev": 0.831, "failures": ["It gave no response to a field. The electrons didn't reach self-consistency."], "structure_from_the_learned_potential": {"cubic_cell_side_angstrom": 14.326, "positions_angstrom": {"Ge": [[11.2, 2.167, 7.418], [10.573, 12.605, 11.384], [6.264, 8.809, 11.218], [13.373, 10.014, 2.83], [9.556, 9.23, 10.538], [1.961, 1.592, 2.385], [6.295, 8.767, 5.199], [12.926, 0.434, 0.934], [5.928, 5.75, 2.645], [7.777, 0.981, 6.391], [0.049, 10.913, 0.699], [11.3, 7.442, 7.065], [3.263, 3.687, 5.102], [10.929, 14.198, 8.222], [10.184, 4.878, 0.196], [8.088, 0.368, 4.018], [0.496, 13.315, 0.24], [12.842, 7.091, 0.909]], "Sb": [[3.009, 4.003, 7.798], [1.038, 4.651, 0.619], [6.658, 5.601, 11.2], [10.983, 8.939, 3.542], [5.811, 3.738, 8.006], [5.964, 2.653, 10.669], [4.102, 9.977, 8.19], [3.192, 14.195, 11.821], [0.217, 2.985, 8.528], [5.01, 13.716, 8.597], [0.463, 2.736, 12.837], [3.043, 6.811, 8.734], [10.317, 1.747, 3.494], [8.358, 13.646, 8.399], [12.884, 9.995, 12.99], [8.729, 6.824, 7.615], [5.369, 12.304, 3.38], [9.327, 5.295, 9.997], [9.275, 2.491, 0.943], [8.069, 13.495, 0.285], [2.972, 5.3, 11.199], [8.887, 3.321, 6.99], [2.131, 6.901, 13.452], [7.21, 9.04, 1.431], [0.672, 8.424, 7.384], [8.371, 6.837, 13.925], [9.125, 4.249, 4.31], [9.305, 10.906, 2.242], [2.711, 7.468, 4.287], [6.693, 1.724, 0.135], [11.086, 1.337, 13.361], [3.299, 10.682, 12.741], [1.453, 10.739, 9.024], [0.083, 13.283, 3.724], [0.248, 4.743, 10.78], [5.831, 1.311, 2.855], [0.077, 5.448, 6.792], [8.561, 1.463, 10.409], [7.991, 12.053, 4.525], [6.13, 3.754, 4.373], [7.949, 13.202, 11.68], [13.978, 14.273, 6.392]], "Se": [[11.93, 12.729, 6.697], [12.707, 2.097, 5.576], [0.033, 7.782, 2.573], [1.567, 9.364, 11.241], [11.2, 10.819, 9.956], [7.604, 7.331, 3.451], [13.79, 6.868, 13.055], [12.101, 5.708, 5.6], [2.232, 10.016, 0.748], [6.472, 5.212, 0.386], [4.845, 9.75, 3.414], [8.239, 9.164, 8.573], [11.503, 3.872, 12.747], [13.952, 2.135, 2.313], [5.85, 6.334, 8.81], [3.164, 3.463, 1.627], [4.883, 8.698, 13.275], [11.14, 9.59, 6.032], [12.948, 7.731, 8.824], [11.203, 8.721, 0.324], [5.942, 12.054, 0.76], [3.88, 6.813, 2.076], [5.274, 10.988, 10.254], [11.994, 3.52, 9.142], [12.007, 13.251, 2.647], [10.625, 7.201, 11.187], [4.394, 12.113, 6.662], [5.383, 1.173, 6.635], [2.603, 0.068, 9.262], [2.632, 13.997, 1.121], [1.308, 5.057, 4.426], [11.756, 5.263, 1.94], [8.202, 9.958, 12.347], [0.769, 13.294, 12.174], [11.994, 14.23, 10.356], [11.489, 12.219, 13.542], [2.415, 1.396, 4.72], [4.742, 6.86, 5.761], [0.294, 10.861, 4.673], [3.015, 2.331, 12.506]]}}, "structure_relaxed_by_dft": {"cubic_cell_side_angstrom": 14.458, "positions_angstrom": {"Ge": [[11.285, 2.013, 7.464], [10.644, 12.681, 11.544], [6.189, 8.939, 11.258], [13.511, 10.118, 2.792], [9.581, 9.308, 10.686], [1.958, 1.626, 2.409], [6.301, 8.892, 5.248], [13.058, 0.474, 0.94], [6.076, 5.854, 2.69], [7.864, 0.914, 6.473], [0.079, 11.067, 0.688], [11.365, 7.541, 7.095], [3.337, 3.765, 5.02], [11.037, 14.168, 8.291], [10.296, 5.024, 0.232], [8.221, 0.29, 4.035], [0.492, 13.478, 0.177], [13.04, 7.183, 0.885]], "Sb": [[3.046, 4.139, 7.785], [1.049, 4.636, 0.525], [7.077, 5.224, 11.378], [11.115, 9.015, 3.495], [5.854, 3.847, 8.119], [6.052, 2.51, 10.709], [4.148, 10.035, 8.21], [3.176, 14.346, 11.824], [0.254, 2.993, 8.528], [4.954, 13.828, 8.509], [0.406, 2.7, 12.869], [2.908, 6.963, 8.821], [10.424, 1.748, 3.466], [8.436, 13.637, 8.478], [13.067, 10.132, 13.078], [8.826, 6.894, 7.721], [5.503, 12.388, 3.447], [9.669, 5.323, 9.981], [9.289, 2.651, 1.002], [8.092, 13.745, 0.355], [2.887, 5.315, 11.193], [9.007, 3.264, 7.102], [2.198, 6.894, 13.54], [7.372, 9.134, 1.509], [0.673, 8.464, 7.512], [8.522, 7.074, 14.083], [9.301, 4.227, 4.421], [9.484, 11.035, 2.237], [2.742, 7.478, 4.425], [6.67, 1.817, 0.2], [11.118, 1.435, 13.553], [3.279, 10.829, 12.872], [1.489, 10.816, 9.087], [0.079, 13.391, 3.78], [0.16, 4.741, 10.822], [5.939, 1.417, 2.956], [14.437, 5.513, 6.895], [8.666, 1.352, 10.463], [8.163, 12.096, 4.567], [6.395, 3.844, 4.421], [8.018, 13.316, 11.858], [14.166, 14.401, 6.478]], "Se": [[12.233, 12.702, 6.881], [12.742, 1.945, 5.576], [0.075, 7.896, 2.579], [1.573, 9.485, 11.322], [11.244, 10.898, 10.112], [7.744, 7.447, 3.529], [14.002, 7.0, 13.165], [12.166, 5.801, 5.664], [2.254, 10.135, 0.75], [6.535, 5.481, 0.375], [4.867, 9.867, 3.46], [8.295, 9.225, 8.686], [11.476, 3.917, 12.831], [14.074, 2.152, 2.344], [5.916, 6.237, 9.317], [3.166, 3.479, 1.575], [4.902, 8.902, 13.397], [11.044, 9.663, 5.99], [12.97, 7.888, 8.882], [11.384, 8.799, 0.264], [6.031, 12.203, 0.809], [3.958, 6.842, 2.221], [5.222, 11.119, 10.31], [12.158, 3.286, 9.24], [12.133, 13.411, 2.677], [10.715, 7.307, 11.305], [4.175, 12.244, 6.64], [5.455, 1.224, 6.661], [2.642, 0.283, 9.29], [2.591, 14.119, 1.16], [1.267, 5.136, 4.542], [11.958, 5.343, 1.923], [8.161, 10.041, 12.453], [0.729, 13.508, 12.222], [12.013, 14.336, 10.485], [11.623, 12.311, 13.676], [2.407, 1.416, 4.746], [4.797, 6.978, 5.914], [0.209, 10.967, 4.709], [2.959, 2.313, 12.647]]}}, "run_times": ["melt and quench on a learned NEP in LAMMPS, and an anneal on PET-MAD-S 1.6, 6 runs (100 atoms): 1,031 to 1,185 s each on 4 vCPUs (AMD EPYC).", "r²SCAN+rVV10 relaxation in VASP, 6 runs (100 atoms): 372 to 1,629 s each on 16 vCPUs (AMD EPYC, Intel Xeon).", "r²SCAN response to a field in VASP, 2 runs (100 atoms): 4,561 to 6,266 s each on 16 vCPUs (AMD EPYC).", "r²SCAN+rVV10 force constants in VASP, 2 runs (100 atoms): 335 to 1,402 s each on 16 vCPUs (AMD EPYC, Intel Xeon).", "r²SCAN+rVV10 elastic constants in VASP, 5 runs (100 atoms): 670 to 1,409 s each on 16 vCPUs (AMD EPYC).", "HSE06 levels in VASP, 4 runs (100 atoms): 219 to 283 s each on 16 vCPUs (AMD EPYC).", "r²SCAN optical spectrum in VASP, 4 runs (100 atoms): 564 to 717 s each on 16 vCPUs (AMD EPYC).", "r²SCAN response to a field in VASP, with no result, 2 runs: 157 to 13,797 s each on 16 vCPUs (AMD EPYC).", "r²SCAN+rVV10 elastic constants in VASP, with no result: 305 s on 16 vCPUs (AMD EPYC)."]}